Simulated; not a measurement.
{"formula": "La3YAs4", "space_group": "Cmmm", "property": "electric field gradients and quadrupole couplings", "method": {"name": "r²SCAN+rVV10", "program": "dft", "known_error": "In our tests on 74 crystals, 83 quadrupole couplings of various elements lay typically 10% from the measured ones, and within 25% four times in five, though small ones can be far off."}, "notes": ["The gradients are for atoms at rest. Vzz is the tensor's principal value of largest size. A coupling is the size of eQVzz/h, for the isotope's tabulated quadrupole moment Q (Stone, IAEA, INDC(NDS)-0833, 2021). A site's number counts its element's sites in the structure's order."], "caution": "Some of these results are doubtful; see the notes after them.", "values": {"sites": {"La1": {"Vzz_1e21_V_per_m2": -0.25, "asymmetry": 0.42, "isotope": "139La", "quadrupole_coupling_size_MHz": 1.26, "highest_NQR_line_MHz": 0.266}, "La2": {"Vzz_1e21_V_per_m2": 0.24, "asymmetry": 0.22, "isotope": "139La", "quadrupole_coupling_size_MHz": 1.22, "highest_NQR_line_MHz": 0.26}, "Y": {"Vzz_1e21_V_per_m2": -0.31, "asymmetry": 0.1}, "As1": {"Vzz_1e21_V_per_m2": -2.25, "asymmetry": 0.01, "Vzz_axis": "along b (towards a neighbouring La)", "isotope": "75As", "quadrupole_coupling_size_MHz": 16.9, "highest_NQR_line_MHz": 8.47}, "As2": {"Vzz_1e21_V_per_m2": 2.22, "asymmetry": 0.01, "Vzz_axis": "along b (along its bonds to La and Y)", "isotope": "75As", "quadrupole_coupling_size_MHz": 16.7, "highest_NQR_line_MHz": 8.34}}}, "structure": {"cell": {"a": 8.608, "b": 12.168, "c": 4.306}, "sites": [["La", "2a", 0, 0, 0], ["La", "4f", 0.25, 0.25, 0.5], ["Y", "2b", 0.5, 0, 0], ["As", "4h", 0.2587, 0, 0.5], ["As", "4i", 0, 0.2545, 0]], "relaxed_in": "r²SCAN+rVV10", "starting_structure": "a calculated one from the Alexandria database"}, "ground_state": {"method": "r²SCAN+rVV10", "program": "dft", "energy_above_hull_meV_per_atom": 18, "magnetic_order": "none"}, "notes_on_the_results": {"notes": ["By Löwdin's projections, As1's p orbital along the axis of Vzz holds 1.33 electrons, and the two across it 1.35 each on average; As2's p orbital along the axis of Vzz holds 1.34 electrons, and the two across it 1.32 each on average. These counts move charge from anions to cations, so they compare only between sites with like neighbours, and to about 0.03 electron. In our tests an imbalance of under 0.2 electron followed the gradient poorly.", "At La1, La2 and Y, a coarser mesh of k-points may change the gradient by up to a quarter, or by 0.04 × 10²¹ V/m² where it is small.", "The remaining notes are on the crystal's structure and ground state.", "The ground state's bands, in r²SCAN+rVV10, touch or overlap only slightly, and that functional can close a real gap."]}, "run_times": {"this_property": ["r²SCAN+rVV10 single point with electric field gradients, 2 runs (8 atoms): 14 s (864 k-points) and 20 s (1,920 k-points) on 16 vCPUs (AMD EPYC).", "r²SCAN+rVV10 single point (8 atoms, 384 k-points): 38 s on 4 vCPUs (AMD EPYC).", "Together these used 12 vCPU-minutes."]}}